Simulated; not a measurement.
{"formula": "MgTi4Ni5", "space_group": "P4/mmm", "property": "relaxed structure and formation energy", "method": {"name": "r²SCAN", "program": "dft", "known_error": "On alloys and other crystals with few anions or none in our tests, it missed measured formation enthalpies by 0.05 eV per atom and volumes by 1.5% on average. Its competing phases and elements may have used any of our builds. Put on one zero, their energies agreed within 0.13 meV per atom in nine of ten, but about one magnetic run in fifty ended in another state."}, "notes": ["A learned potential took the relaxation's first steps, and DFT finished it. No distortion of lower symmetry was looked for, except any that an order of spins or orbitals brings, so the crystal may be unstable against one.", "The hull is built from a list of measured and predicted phases of these elements, in the same method. Most of those were relaxed by a learned potential and then loosely by DFT, which in a few left the potential's cell as it was.", "In our tests the cohesive energies of 22 transition metals missed by 0.4 eV per atom on average, and a compound carries its elements' errors in proportion.", "The states at the Fermi level are averaged over about 0.1 eV.", "A label such as Ti1 counts that element's sites, in the structure's order.", "The formation energy is relative to hcp Mg, ω-Ti (lower in r²SCAN than its usual form) and ferromagnetic fcc Ni.", "Our list of phases has no other structure of this formula, so none was compared.", "This is the lowest state found from 11 collinear starts."], "structure": {"cell": {"a": 2.991, "c": 15.191}, "sites": [["Mg", "1a", 0, 0, 0], ["Ti", "2g", 0, 0, 0.2028], ["Ti", "2g", 0, 0, 0.4017], ["Ni", "1d", 0.5, 0.5, 0.5], ["Ni", "2h", 0.5, 0.5, 0.1183], ["Ni", "2h", 0.5, 0.5, 0.3024]], "relaxed_in": "r²SCAN", "before_relaxation": {"source": "a calculated one from the Alexandria database", "space_group": "P4/mmm", "cell": {"a": 3.024, "c": 15.188}, "sites": [["Mg", "1a", 0, 0, 0], ["Ti", "2g", 0, 0, 0.2041], ["Ti", "2g", 0, 0, 0.4025], ["Ni", "1d", 0.5, 0.5, 0.5], ["Ni", "2h", 0.5, 0.5, 0.1171], ["Ni", "2h", 0.5, 0.5, 0.3027]]}}, "values": {"formation_energy_eV_per_atom": -0.323, "energy_above_hull_meV_per_atom": 56, "cohesive_energy_eV_per_atom": 4.69, "band_gap_eV": 0.0, "states_at_fermi_level_per_eV_per_atom": 1.05, "unenhanced_sommerfeld_coefficient_mJ_per_K2_per_mol_of_atoms": 2.48, "density_g_per_cm3": 6.22, "volume_Å3_per_atom": 13.59, "magnetic_order": "none", "dimensions_of_bonding": 3, "is_polar": false, "nearest_neighbours_Å": {"Ti–Ni": 2.47, "Mg–Ni": 2.78}, "neighbours": {"Mg": "8 Ni at 2.78 Å, 4 Mg at 2.99 Å and 2 Ti at 3.08 Å", "Ti1": "8 Ni (4 at 2.47 and 4 at 2.60 Å), 5 Ti (4 at 2.99 and 1 at 3.02 Å) and 1 Mg at 3.08 Å", "Ti2": "8 Ni (4 at 2.59 and 4 at 2.60 Å) and 6 Ti (5 at 2.99 and 1 at 3.02 Å)", "Ni1": "8 Ti at 2.59 Å and 6 Ni (4 at 2.99 and 2 at 3.00 Å)", "Ni2": "4 Ti at 2.47 Å, 4 Mg at 2.78 Å and 5 Ni (1 at 2.80 and 4 at 2.99 Å)", "Ni3": "8 Ti at 2.60 Å and 6 Ni (1 at 2.80, 4 at 2.99 and 1 at 3.00 Å)"}, "lowest_mixture_of_other_formulas": [{"formula": "TiNi", "space_group": "Cmcm", "share_of_atoms": 0.667, "formation_energy_eV_per_atom": -0.4, "structure_is_from": "the Materials Project"}, {"formula": "Mg3TiNi2", "space_group": "Fd-3m", "share_of_atoms": 0.2, "formation_energy_eV_per_atom": -0.249, "structure_is_from": "the Materials Project"}, {"formula": "TiNi3", "space_group": "P6_3/mmc", "share_of_atoms": 0.133, "formation_energy_eV_per_atom": -0.465, "structure_is_from": "the Materials Project"}], "energy_above_that_mixture_meV_per_atom": 56}, "run_times": {"relaxation_and_ground_state": ["The learned potential PET-OMat, first guess at the structure, which DFT may not use (10 atoms): 9 s on 4 vCPUs (AMD EPYC).", "r²SCAN single point, 16 runs (10 atoms): from 9 s (288 k-points, light settings) to 33 s (288 k-points, spin-polarised, light settings) on 4 vCPUs (AMD EPYC), summing to 5.8 min.", "r²SCAN single point, 8 runs (spin-polarised): from 15 s (20 atoms, 144 k-points, light settings) to 33 s (10 atoms, 676 k-points) on 16 vCPUs (AMD EPYC), summing to 2.6 min.", "r²SCAN relaxation, 2 runs (10 atoms, 324 k-points, spin-polarised, 5 steps): 16 to 19 s each on 16 vCPUs (AMD EPYC).", "r²SCAN single point with band energies (10 atoms, 324 k-points, bands at 169 k-points): 10 s on 16 vCPUs (Intel Xeon).", "Together these used 78 vCPU-minutes."]}}